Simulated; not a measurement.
{"formula": "Sr3Hf2O7", "space_group": "I4/mmm", "property": "Seebeck coefficient against doping and temperature", "of": {"carriers": "electrons"}, "method": {"name": "Boltzmann equation at a constant relaxation time, on r²SCAN's bands with spin–orbit coupling", "program": "The DFT code and BoltzTraP2 26.3.1", "known_error": "In our only tests with gaps over 1 eV in r²SCAN, on three oxides and TiCoSb, whose gaps reach 2.2 eV, it fell short of all 14 measured coefficients, typically by a third. Our checks add no k-points between the lines that a note describes, so a value can occasionally be off by several times what they show, above all where many bands cross near an edge, as in a supercell."}, "notes": ["Each mass is that of one parabolic band with as many electrons and the same conductivity or Seebeck coefficient.", "While one sign of carrier conducts, the coefficient depends on how the relaxation time changes with energy, and not on its length. The second set of values has scattering in proportion to the density of states, which in doped crystals missed measurements by more, nearly always falling short, and sometimes had the wrong sign.", "Doping only moves the Fermi level in the static crystal's bands, which is crude at 10²¹ per cm³. Phonon drag and polarons are left out, and whether the crystal can be so doped or so heated isn't calculated.", "The remaining notes are on the crystal's structure and ground state.", "The gap in r²SCAN is typically 20 to 30% too narrow, by our tests."], "caution": "Some of these results are doubtful; see the notes after them.", "structure": {"cell": {"a": 4.108, "c": 20.902}, "sites": [["Sr", "2a", 0, 0, 0], ["Sr", "4e", 0, 0, 0.1865], ["Hf", "4e", 0, 0, 0.4004], ["O", "2b", 0, 0, 0.5], ["O", "4e", 0, 0, 0.3014], ["O", "8g", 0, 0.5, 0.0979]], "relaxed_in": "r²SCAN", "starting_structure": "a calculated one from the Alexandria database"}, "values": {"net_doping_per_cm3": [1e+18, 1e+19, 1e+20, 1e+21], "seebeck_coefficient_microvolt_per_K": {"300 K": [-476, -279, -95, -23], "600 K": [-546, -348, -157, -52], "900 K": [-596, -398, -206, -81]}, "seebeck_coefficient_with_scattering_by_density_of_states_microvolt_per_K": {"300 K": [-452, -259, -88, 12], "600 K": [-524, -326, -132, 1], "900 K": [-558, -360, -162, -10]}, "seebeck_coefficient_by_axis_microvolt_per_K": {"a": {"300 K": [-477, -280, -95, -21], "600 K": [-547, -349, -157, -47], "900 K": [-595, -397, -205, -74]}, "c": {"300 K": [-403, -206, -34, -186], "600 K": [-489, -293, -139, -225], "900 K": [-693, -502, -376, -242]}}, "conductivity_over_relaxation_time_1e18_per_ohm_m_s": {"300 K": [0.051, 0.51, 5.0, 41], "600 K": [0.05, 0.5, 4.9, 40], "900 K": [0.048, 0.48, 4.7, 39]}, "conductivity_over_relaxation_time_by_axis_1e18_per_ohm_m_s": {"a": {"300 K": [0.076, 0.76, 7.5, 61], "600 K": [0.074, 0.74, 7.3, 58], "900 K": [0.071, 0.71, 7.0, 56]}, "c": {"300 K": [0.0019, 0.017, 0.076, 1.9], "600 K": [0.001, 0.01, 0.067, 3.3], "900 K": [0.001, 0.01, 0.099, 4.7]}}, "fermi_level_above_the_conduction_band_bottom_eV": {"300 K": [-0.08, -0.02, 0.08, 0.44], "600 K": [-0.21, -0.09, 0.06, 0.42], "900 K": [-0.36, -0.18, 0.03, 0.4]}, "conductivity_mass_in_electron_masses": {"300 K": [0.55, 0.55, 0.56, 0.69], "600 K": [0.57, 0.57, 0.58, 0.7], "900 K": [0.59, 0.59, 0.6, 0.73]}, "seebeck_mass_in_electron_masses": {"300 K": [0.87, 0.86, 0.73, 0.77], "600 K": [0.75, 0.75, 0.7, 0.87], "900 K": [0.74, 0.73, 0.73, 0.94]}, "highest_power_factor_over_relaxation_time_1e10_W_per_m_K2_s": {"300 K": 5.5, "600 K": 12, "900 K": 25}, "doping_at_that_power_factor_per_cm3": {"300 K": 4e+19, "600 K": 1e+20, "900 K": 1e+21}, "seebeck_coefficient_at_that_power_factor_microvolt_per_K": {"300 K": -162, "600 K": -154, "900 K": -81}, "with_a_coefficient_of_at_least_100_microvolt_per_K": {"highest_power_factor_over_relaxation_time_1e10_W_per_m_K2_s": {"900 K": 24}, "doping_at_that_power_factor_per_cm3": {"900 K": 6e+20}, "seebeck_coefficient_at_that_power_factor_microvolt_per_K": {"900 K": -101}}, "gap_of_these_bands_eV": 4.26}, "ground_state": {"method": "r²SCAN", "program": "dft", "energy_above_hull_meV_per_atom": 27, "magnetic_order": "none"}, "notes_on_the_results": {"notes": ["The bands have a gap of 4.26 eV, against a gap of 4.28 eV without spin–orbit coupling.", "Within 0.3 eV of their bottom, the conduction bands have minima at Γ (one valley) and at the zone-boundary point k = (0, 0, 1) (one valley, 0.23 eV higher). Here k is in the reciprocal axes of the conventional cell. Valleys with a barrier of under 15 meV between them count as one. Where two bands cross, the interpolation can make the crossing look like a valley.", "The sums count the calculated bands' states within 1.2 eV of the band edges, with BoltzTraP2's limit on the Fermi function's argument (fd._FD_XMAX) set to 60. For the second set, our script finds the mean squared velocity at each energy in bins of 0.005 meV, on up to eight randomly shifted k-meshes.", "BoltzTraP2 interpolated the bands from 294 k-points that symmetry leaves distinct, and misses further points near the edges by about 1 meV. The crystal's lattice planes lie up to 10.5 Å apart, so each k-point near a band edge was put on a line of 12 across the zone, at right angles to those planes. As a check, the sums were repeated with lines of half as many, and with a Fourier series that is smoother from one line to the next, each time with other random shifts. That changes the given tables of Seebeck coefficients and conductivities by 2% or less, with a coefficient's size taken as at least 86 μV/K and at most 500.", "The values without an axis are for grains of all orientations side by side. It can conduct under 5% as well along c as it does at best, so the coefficient there is of little use.", "The highest power factor is sought among the dopings of 10¹⁷ to 10²¹ per cm³ that give the coefficient the carriers' own sign, and leave the Fermi level within 0.5 eV of the gap. At 900 K it is still rising at one of those limits. At 900 K its coefficient is under 100 μV/K in size, so the carriers' own conduction of heat would leave a poor thermoelectric.", "The remaining notes are on the crystal's structure and ground state.", "Another structure of this formula, one from the Materials Project in space group Ccce, lies 15 meV per atom below the crystal."]}, "run_times": {"this_property": ["r²SCAN+SOC single point with band energies, 3 runs (12 atoms, 64 k-points): from 11 s (bands at 30 k-points) to 24 s (bands at 87 k-points) on 16 vCPUs (AMD EPYC), summing to 49 s.", "r²SCAN+SOC single point with band energies (12 atoms, 64 k-points, bands at 156 k-points): 5.5 min on 4 vCPUs (Intel Xeon).", "BoltzTraP2, band interpolation and Boltzmann transport, 3 runs (12 atoms, 16 bands): from 21 s to 26 s (both of those: 294 irreducible k-points) on 4 vCPUs (AMD EPYC), summing to 70 s.", "BoltzTraP2, band interpolation and search for valleys (12 atoms, 16 bands, 144 irreducible k-points): 3 s on 4 vCPUs (Intel Xeon).", "Together these used 40 vCPU-minutes."]}}